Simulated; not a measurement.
{"formula": "KPbSb", "space_group": "P6_3mc", "property": "Bader charges", "method": {"name": "r²SCAN+rVV10, with Bader's analysis of the density", "program": "our DFT code", "known_error": "In our tests on over 100 crystals, our DFT code's and VASP's mean charges of an element differed by 0.01 e in the median, and by about 0.3 e at most, in perchlorates, where our DFT code's match a calculation with all the electrons."}, "notes": ["A Bader charge is not an oxidation state: in a salt it's usually smaller, and in an alloy it also counts how the atoms share the space.", "Our own script averages the atoms' charges, and gives any maximum of the density on a bond between two like atoms of a non-metal or metalloid to those atoms.", "The values leave out spin–orbit coupling.", "The remaining notes are on the crystal's structure and ground state.", "The ground state's two gaps alone don't show whether spin–orbit coupling has inverted the bands.", "Without spin–orbit coupling, the gap in r²SCAN+rVV10 of a compound of Pb, Bi or Po can be far wider than the real one, as it is in PbTe and Bi₂Te₃.", "With spin–orbit coupling a gap in r²SCAN+rVV10 is usually too narrow, unless the bands are inverted, so it needn't be nearer the real one than the gap without."], "values": {"mean_charges_e": {"K": 0.76, "Pb": -0.01, "Sb": -0.74}, "mean_basin_volumes_Å3": {"K": 23.5, "Pb": 42.1, "Sb": 46.1}}, "structure": {"cell": {"a": 4.538, "c": 12.537}, "sites": [["K", "2b", "1/3", "2/3", 0], ["Pb", "2a", 0, 0, 0.2033], ["Sb", "2b", "1/3", "2/3", 0.319]], "relaxed_in": "r²SCAN+rVV10", "starting_structure": "a calculated one, made by putting other elements into a structure from the Materials Project or the Crystallography Open Database and relaxing it with the learned potential PET-OMat"}, "ground_state": {"method": "r²SCAN+rVV10", "program": "our DFT code", "energy_above_hull_meV_per_atom": 0, "magnetic_order": "none"}, "run_times": {"this_property": ["Our DFT code, r²SCAN+rVV10 single point with Bader charges (6 atoms, 192 k-points): 29 s on 4 vCPUs (Intel Xeon)."]}}